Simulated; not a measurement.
{"formula": "La4GeAs2Se", "space_group": "P2/m", "property": "orbital make-up of the electronic states", "method": {"name": "r²SCAN+rVV10, with Löwdin's projections of the states", "program": "our DFT code", "known_error": "In our tests on 61 crystals, our DFT code and VASP agreed within 0.05 eV on a centre and 1 point on a share nine times in ten, but another choice of orbitals often changes a share by 10 to 60% of itself, and typically moves a centre by 0.1 eV, or by 0.3 for an early metal's d and 0.7 for a metal's p."}, "notes": ["Our DFT code projects the states on free atoms' orbitals, made orthogonal by Löwdin's method, and our own script averages over energy, so counts and shares are approximate.", "A shell's centre is the mean energy of the middle 80% of its filled states, over all its element's atoms, and its marks are the means around their 10% and 90% points. Its count includes its share of the bonds, so a formally empty shell has one too.", "Energies are from the Fermi level, and states are counted down to −12 eV, or −17 for La 5d, Ge 4s, Ge 4p, As 4s, As 4p and Se 4p. A shell may have gaps between its marks, so its centre is a mean and needn't be a level. Weight in a distant band can pull a mark far out, and the centre too.", "Densities of states are of both spins, and are converged to about 5%, except beside narrow peaks and in dips. Those at the Fermi level are averaged over about 0.1 eV, so beside a steep edge they take in its tail.", "The rest of the states lies in shells that aren't named, such as most elements' outer s, or in no orbital, as between the atoms. Most metals' empty p shells aren't projected on, so their neighbours' counts and shares take in part of that weight.", "The d shell of La is wide enough to take in part of the neighbours' states, so its weight in the filled states and at the Fermi level can be too high.", "The f shell of La is empty in the free atom, so its count is mixed in from other states, and its weight in the filled states and at the Fermi level depends much on the projection.", "These states are calculated without spin–orbit coupling, which would split Se 4p."], "structure": {"cell": {"a": 7.568, "b": 4.355, "c": 7.571, "beta": 109.26}, "sites": [["La", "2m", 0.2427, 0, 0.745], ["La", "2n", 0.2482, 0.5, 0.2519], ["Ge", "1a", 0, 0, 0], ["As", "1f", 0, 0.5, 0.5], ["As", "1g", 0.5, 0, 0.5], ["Se", "1e", 0.5, 0.5, 0]], "relaxed_in": "r²SCAN+rVV10", "starting_structure": "a calculated one from the Alexandria database"}, "values": {"filled_shells": {"La 5d": {"electrons_per_atom": 1.9, "centre_eV": null, "lower_mark_eV": null, "upper_mark_eV": -0.6}, "La 4f": {"electrons_per_atom": 0.2, "centre_eV": -1.54, "lower_mark_eV": -4.5, "upper_mark_eV": -0.4}, "Ge 4s": {"electrons_per_atom": 1.4, "centre_eV": -7.18, "lower_mark_eV": -7.3, "upper_mark_eV": -6.7}, "Ge 4p": {"electrons_per_atom": 3.1, "centre_eV": -0.85, "lower_mark_eV": -2.7, "upper_mark_eV": -0.4}, "As 4s": {"electrons_per_atom": 1.5, "centre_eV": -9.94, "lower_mark_eV": -10.1, "upper_mark_eV": -9.8}, "As 4p": {"electrons_per_atom": 3.8, "centre_eV": -1.99, "lower_mark_eV": -2.8, "upper_mark_eV": -1.3}, "Se 4p": {"electrons_per_atom": 4.6, "centre_eV": -3.6, "lower_mark_eV": -4.0, "upper_mark_eV": -2.4}}, "states_at_the_fermi_level_per_eV_per_atom": 0.13, "mean_states_per_eV_per_atom_in_ranges_from_the_fermi_level": {"−1.5 to 0 eV": 0.51, "−0.3 to 0 eV": 0.21, "0 to 0.3 eV": 0.14, "0 to 1.5 eV": 0.36}, "shares_at_the_fermi_level_percent": {"La 5d": 48, "Ge 4p": 27, "As 4p": 12, "La 4f": 9, "Se 4p": 1, "the rest": 3}, "states_at_the_fermi_level_per_eV_per_atom_of_its_element": {"La 5d": 0.12, "La 4f": 0.024, "Ge 4s": 0.001, "Ge 4p": 0.28, "As 4s": 0.001, "As 4p": 0.063, "Se 4p": 0.009}}, "ground_state": {"method": "r²SCAN+rVV10", "program": "our DFT code", "energy_above_hull_meV_per_atom": 14, "magnetic_order": "none"}, "notes_on_the_results": {"notes": ["Part of La 5d lies far down, among the s bands, which pull its lower mark down to −7.8 eV, and can pull its centre too, which comes out at −2.28 eV, so neither is given as a value.", "Within 1.5 eV of the Fermi level the density of states, per eV and atom and averaged over about 0.1 eV, is highest (1.17) at −0.80 eV. It stays above half of that from −0.97 to −0.38 eV. Within 1.5 eV of the Fermi level it is lowest (0.027) at −1.30 eV."]}, "run_times": {"this_property": ["Our DFT code, r²SCAN+rVV10 single point with density of states (8 atoms, 200 k-points, 1,215-point k-mesh for the density of states): 47 s on 16 vCPUs (Intel Xeon)."]}}